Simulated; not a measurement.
{"formula": "BaGaAl", "space_group": "P-6m2", "property": "relaxed structure and formation energy", "method": {"name": "r²SCAN", "program": "dft", "known_error": "On alloys and other crystals with few anions or none in our tests, it missed measured formation enthalpies by 0.05 eV per atom and volumes by 1.5% on average. Its competing phases and elements may have used any of our builds. Put on one zero, their energies agreed within 0.13 meV per atom in nine of ten, but about one magnetic run in fifty ended in another state."}, "notes": ["A learned potential took the relaxation's first steps, and DFT finished it. No distortion of lower symmetry was looked for, except any that an order of spins or orbitals brings, so the crystal may be unstable against one.", "The hull is built from a list of measured and predicted phases of these elements, in the same method. Most of those were relaxed by a learned potential and then loosely by DFT, which in a few left the potential's cell as it was.", "The states at the Fermi level are averaged over about 0.1 eV.", "The formation energy is relative to bcc Ba, α-Ga and fcc Al."], "caution": "Some of these results are doubtful; see the notes after them.", "structure": {"cell": {"a": 4.482, "c": 5.148}, "sites": [["Ba", "1a", 0, 0, 0], ["Ga", "1d", "1/3", "2/3", 0.5], ["Al", "1f", "2/3", "1/3", 0.5]], "relaxed_in": "r²SCAN", "before_relaxation": {"source": "a calculated one from the Alexandria database", "space_group": "P-6m2", "cell": {"a": 4.493, "c": 5.212}, "sites": [["Ba", "1a", 0, 0, 0], ["Ga", "1d", "1/3", "2/3", 0.5], ["Al", "1f", "2/3", "1/3", 0.5]]}}, "values": {"formation_energy_eV_per_atom": -0.442, "energy_above_hull_meV_per_atom": 16, "cohesive_energy_eV_per_atom": 3.26, "band_gap_eV": 0.0, "states_at_fermi_level_per_eV_per_atom": 0.46, "unenhanced_sommerfeld_coefficient_mJ_per_K2_per_mol_of_atoms": 1.1, "density_g_per_cm3": 4.34, "volume_Å3_per_atom": 29.85, "magnetic_order": "ferrimagnetic", "kind_of_order_is_decided_in_this_method": true, "net_moment_μB_per_formula_unit": 0.07, "dimensions_of_bonding": 3, "is_polar": false, "nearest_neighbours_Å": {"Ga–Al": 2.59, "Ba–Ga": 3.65}, "neighbours": {"Ba": "6 Ga at 3.65 Å, 6 Al at 3.65 Å and 6 Ba at 4.48 Å", "Ga": "3 Al at 2.59 Å and 6 Ba at 3.65 Å", "Al": "3 Ga at 2.59 Å and 6 Ba at 3.65 Å"}, "lowest_mixture_of_other_formulas": [{"formula": "Ba3Ga2Al3", "space_group": "P6_3/mmc", "share_of_atoms": 0.593, "formation_energy_eV_per_atom": -0.426, "structure_is_from": "the Materials Project"}, {"formula": "BaGa2", "space_group": "P6/mmm", "share_of_atoms": 0.222, "formation_energy_eV_per_atom": -0.577, "structure_is_from": "the Materials Project"}, {"formula": "BaGaAl3", "space_group": "I4mm", "share_of_atoms": 0.185, "formation_energy_eV_per_atom": -0.362, "structure_is_from": "Alexandria"}], "energy_above_that_mixture_meV_per_atom": 5}, "notes_on_the_results": {"notes": ["The crystal lies 16 meV per atom above another structure of this formula, one from Alexandria in space group P4/nmm. That structure has a formation energy of −0.458 eV per atom and 28.0 Å³ per atom, and is listed with 6 atoms in its primitive cell. On its own mesh of k-points, that structure's gap is zero in r²SCAN.", "The relaxed crystal is itself among the listed phases, one built by analogy with a form of SrGaAl.", "DFT often gives a metal weak moments that the real one lacks, so this one's may not be real."]}, "run_times": {"relaxation_and_ground_state": ["The learned potential PET-MAD, first guess at the structure, which DFT may not use (3 atoms): 10 s on 4 vCPUs (AMD EPYC).", "r²SCAN single point, 8 runs: from 5 s (3 atoms, 448 k-points, spin-polarised, light settings) to 14 s (6 atoms, 256 k-points, spin-polarised, light settings) on 4 vCPUs (AMD EPYC), summing to 71 s.", "r²SCAN relaxation, 2 runs (3 atoms, 4 steps): 10 s (567 k-points) and 14 s (648 k-points, spin-polarised) on 4 vCPUs (AMD EPYC).", "r²SCAN relaxation, 2 runs (3 atoms, 2,925 k-points): 12 s (5 steps) and 17 s (spin-polarised, 4 steps) on 16 vCPUs (AMD EPYC).", "r²SCAN single point with band energies (3 atoms, 2,925 k-points, bands at 209 k-points, spin-polarised): 18 s on 16 vCPUs (AMD EPYC).", "Together these used 20 vCPU-minutes."]}}